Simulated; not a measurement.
{"formula": "C12H16MoO6S4", "space_group": "P-1", "property": "Bader charges", "method": {"name": "r²SCAN+rVV10, with Bader's analysis of the density", "program": "our DFT code", "known_error": "In our tests on over 100 crystals, our DFT code's and VASP's mean charges of an element differed by 0.01 e in the median, and by about 0.3 e at most, in perchlorates, where our DFT code's match a calculation with all the electrons."}, "notes": ["Sites are numbered by element in the order of the structure's list, and are given only where an element's atoms differ by 0.05 e or more.", "A Bader charge is not an oxidation state: in a salt it's usually smaller, and in an alloy it also counts how the atoms share the space.", "Our own script averages the atoms' charges, and gives any maximum of the density on a bond between two like atoms of a non-metal or metalloid to those atoms.", "The remaining notes are on the crystal's structure and ground state.", "In a crystal of molecules, the gap in r²SCAN+rVV10 was typically 35 to 45% narrower than by G₀W₀ in our tests."], "values": {"mean_charges_e": {"Mo": 1.45, "H": 0.11, "C": -0.06, "O": -1.31, "S": 1.35}, "charges_of_unlike_sites_e": {"H1": 0.05, "H2": 0.07, "H3": 0.13, "H4": 0.15, "H5": 0.14, "H6": 0.12, "H7": 0.09, "H8": 0.14, "H9": 0.11, "H10": 0.08, "H11": 0.12, "H12": 0.15, "H13": 0.06, "H14": 0.1, "H15": 0.08, "H16": 0.14, "C1": -0.14, "C2": -0.16, "C3": 0.38, "C4": -0.14, "C5": -0.15, "C6": -0.15, "C7": -0.17, "C8": -0.12, "C9": -0.15, "C10": 0.4, "C11": -0.1, "C12": -0.17, "O1": -1.21, "O2": -1.37, "O3": -1.35, "O4": -1.36, "O5": -1.37, "O6": -1.22, "S1": -0.37, "S2": 3.06, "S3": -0.4, "S4": 3.1}, "mean_basin_volumes_Å3": {"Mo": 12.9, "H": 6.0, "C": 9.8, "O": 16.4, "S": 16.4}}, "structure": {"cell": {"a": 8.146, "b": 8.253, "c": 12.065, "alpha": 86.94, "beta": 79.29, "gamma": 85.99}, "sites": [["Mo", "2i", 0.2183, 0.2249, 0.1687], ["H", "2i", 0.0264, 0.6049, 0.433], ["H", "2i", -0.0559, 0.1948, 0.627], ["H", "2i", 0.0338, 1.0195, 0.7559], ["H", "2i", 0.1238, 0.2657, 0.9355], ["H", "2i", 0.1261, 0.7715, 0.8865], ["H", "2i", 0.1543, 0.5586, 0.0703], ["H", "2i", 0.1495, 0.2507, 0.561], ["H", "2i", 0.2756, 0.8607, 0.1469], ["H", "2i", 0.2436, 0.5556, 0.2749], ["H", "2i", 0.3353, 0.8292, 0.5209], ["H", "2i", 0.3701, 0.044, 0.9571], ["H", "2i", 0.3759, 0.3547, 0.9426], ["H", "2i", 0.4066, 0.6783, 0.4166], ["H", "2i", 0.4102, 0.7819, 0.9272], ["H", "2i", 0.5161, 0.6962, 0.5288], ["H", "2i", 0.5074, 0.3461, 0.2753], ["C", "2i", 0.0099, 0.8442, 0.9035], ["C", "2i", 0.041, 0.0238, 0.1666], ["C", "2i", 0.0298, 0.2925, 0.6107], ["C", "2i", 0.1204, 0.1743, 0.0032], ["C", "2i", 0.2017, 0.9592, 0.1141], ["C", "2i", 0.2519, 0.0545, 0.0149], ["C", "2i", 0.2555, 0.4851, 0.0975], ["C", "2i", 0.3053, 0.4856, 0.2047], ["C", "2i", 0.3719, 0.3759, 0.0305], ["C", "2i", 0.4429, 0.7624, 0.4729], ["C", "2i", 0.4444, 0.3754, 0.2052], ["C", "2i", 0.4849, 0.303, 0.0987], ["O", "2i", 0.0529, 0.3397, 0.7205], ["O", "2i", 0.1735, 0.503, 0.8365], ["O", "2i", 0.2988, 0.4903, 0.6327], ["O", "2i", 0.3487, 0.945, 0.7481], ["O", "2i", 0.5042, 0.8163, 0.2203], ["O", "2i", 0.4444, 0.1232, 0.5913], ["S", "2i", 0.0031, 0.6908, 0.6728], ["S", "2i", 0.1528, 0.5008, 0.7205], ["S", "2i", 0.2912, 0.0765, 0.3383], ["S", "2i", 0.518, 0.9487, 0.2914]], "relaxed_in": "r²SCAN+rVV10", "starting_structure": "a measured one from the Crystallography Open Database"}, "ground_state": {"method": "r²SCAN+rVV10", "program": "our DFT code", "energy_above_hull_meV_per_atom": 285, "magnetic_order": "none"}, "notes_on_the_results": {"notes": ["The remaining notes are on the crystal's structure and ground state.", "Its volume ends 7% smaller than in the measured structure from which it began. The calculation leaves out thermal and zero-point expansion."]}, "run_times": {"this_property": ["Our DFT code, r²SCAN+rVV10 single point with Bader charges (78 atoms, 60 k-points): 58 s on 16 vCPUs (Intel Xeon)."]}}